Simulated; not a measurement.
{"formula": "Na5InS4", "space_group": "P2_1/m", "property": "dielectric response", "method": {"name": "r²SCAN perturbation theory, at 0 K", "program": "dft", "known_error": "In our tests against measurements, in r²SCAN, electronic permittivities of main-group and closed-shell compounds were typically 4% too high (65 crystals), and static ones under 20 were 4% off (85, mostly measured at room temperature)."}, "notes": ["The indices and the reflectance, at normal incidence, hold well below the gap and above the vibrations, and the polarisability is by Clausius and Mossotti's relation. A single permittivity is a mean over directions, and the single index and the reflectance follow from the mean electronic permittivity. The principal indices are listed lowest first, and the birefringence is their spread.", "Tensors have x along a and y in the plane of a and b, and a Born tensor is that of the atom at its site's listed position, with a row for each direction of the field. An element's sites are numbered in the structure's order.", "The listed frequencies are harmonic, at Γ and transverse, with each degenerate set given once. Stability away from Γ wasn't calculated.", "The remaining notes are on the crystal's structure and ground state.", "The gap in r²SCAN is typically 20 to 30% too narrow, by our tests."], "structure": {"cell": {"a": 6.77, "b": 8.768, "c": 7.821, "beta": 91.11}, "sites": [["Na", "2a", 0, 0, 0], ["Na", "2e", 0.0261, 0.25, 0.4726], ["Na", "2e", 0.331, 0.25, 0.8393], ["Na", "4f", 0.3436, 0.5202, 0.335], ["In", "2e", 0.6391, 0.25, 0.1765], ["S", "2e", 0.2714, 0.25, 0.1788], ["S", "2e", 0.7596, 0.25, 0.8798], ["S", "4f", 0.233, 0.5187, 0.6716]], "relaxed_in": "r²SCAN", "starting_structure": "a calculated one from the Materials Project"}, "values": {"static_permittivity": 9.05, "electronic_permittivity": 3.72, "ionic_permittivity": 5.33, "refractive_index": 1.93, "principal_refractive_indices": [1.913, 1.917, 1.954], "birefringence": 0.042, "reflectance_below_the_gap": 0.1, "electronic_polarisability_Å3_per_formula_unit": 26.3, "static_permittivity_tensor": [[11.0, 0, 0.41], [0, 8.37, 0], [0.41, 0, 7.78]], "electronic_permittivity_tensor": [[3.82, 0, 0.01], [0, 3.68, 0], [0.01, 0, 3.66]], "born_charges_e": [{"site": "Na1", "mean": 1.11, "tensor": [[1.28, 0.07, 0.07], [-0.1, 1.12, 0.17], [-0.08, 0.24, 0.93]]}, {"site": "Na2", "mean": 1.24, "tensor": [[1.21, 0, -0.04], [0, 1.21, 0], [0.12, 0, 1.31]]}, {"site": "Na3", "mean": 0.98, "tensor": [[0.95, 0, 0.11], [0, 1.12, 0], [0.05, 0, 0.88]]}, {"site": "Na4", "mean": 0.98, "tensor": [[0.94, -0.12, -0.07], [-0.1, 0.91, 0.09], [-0.02, -0.13, 1.1]]}, {"site": "In", "mean": 2.4, "tensor": [[2.42, 0, 0.01], [0, 2.49, 0], [-0.01, 0, 2.29]]}, {"site": "S1", "mean": -1.84, "tensor": [[-2.45, 0, 0.03], [0, -1.56, 0], [0, 0, -1.52]]}, {"site": "S2", "mean": -1.9, "tensor": [[-1.75, 0, 0.24], [0, -1.57, 0], [0.22, 0, -2.37]]}, {"site": "S3", "mean": -1.98, "tensor": [[-1.76, -0.19, -0.14], [-0.23, -2.31, -0.46], [-0.13, -0.28, -1.85]]}], "infrared_active_frequencies_cm-1": [65, 85, 90, 102, 109, 111, 119, 119, 123, 131, 137, 156, 156, 158, 165, 167, 174, 190, 197, 202, 210, 211, 234, 240, 248, 253, 273, 292, 304, 314], "permittivity_that_each_adds": [0.36, 1.0, 0.01, 0.09, 0.27, 0.16, 0.26, 0.0, 0.04, 0.1, 0.02, 0.06, 0.06, 0.35, 0.05, 0.34, 0.3, 0.06, 0.07, 0.03, 0.13, 0.15, 0.42, 0.0, 0.45, 0.11, 0.19, 0.1, 0.13, 0.05], "other_optical_frequencies_cm-1": [56, 67, 78, 95, 106, 109, 112, 128, 133, 141, 144, 154, 156, 163, 181, 182, 211, 218, 224, 230, 244, 247, 257, 284, 287, 292, 308], "highest_polar_longitudinal_frequency_cm-1": 342}, "ground_state": {"method": "r²SCAN", "program": "dft", "energy_above_hull_meV_per_atom": 0, "magnetic_order": "none"}, "notes_on_the_results": {"notes": ["Of the 5.33 that the ions add to the mean permittivity, 1.00 comes from the vibration at 85 cm⁻¹ (kinetic energy 82% Na and 11% In) and 0.45 from that at 248 cm⁻¹ (53% Na and 44% S). The lowest vibration that adds 0.1 or more is at 65 cm⁻¹ (79% Na and 17% S), and adds 0.36. The polar vibrations' mean frequency, weighted by what each adds and taken over inverse squares, is 119 cm⁻¹.", "The lowest optical vibration's kinetic energy is 38% In, 34% S and 28% Na, and the highest one's 82% S and 10% Na.", "The structure's symmetry forbids piezoelectricity."]}, "run_times": {"this_property": ["r²SCAN DFPT Γ-point phonons, permittivity and Born charges with their ground state (20 atoms, 36 k-points, further k-points of its own for the field's response): 60 s on 16 vCPUs (AMD EPYC)."]}}